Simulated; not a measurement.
{"formula": "VIr5", "space_group": "Cmmm", "property": "Mössbauer parameters", "of": {"nucleus": "193Ir"}, "method": {"name": "r²SCAN", "program": "dft", "known_error": "These runs use's own PAW data, which differ from the ground state's."}, "notes": ["Spin–orbit coupling is left out, which can move the gradients at and beside Ir. In our tests it moved some heavy elements' by next to nothing, and Bi's in Bi₂Se₃ by over half."], "structure": {"cell": {"a": 3.823, "b": 11.431, "c": 3.832}, "sites": [["V", "2a", 0, 0, 0], ["Ir", "2c", 0.5, 0, 0.5], ["Ir", "4i", 0, 0.3389, 0], ["Ir", "4j", 0, 0.1646, 0.5]], "relaxed_in": "r²SCAN", "starting_structure": "a calculated one from the Alexandria database"}, "values": {"sites": {"Ir1": {"isomer_shift_mm_per_s": 0.74, "quadrupole_splitting_mm_per_s": -1.18, "Vzz_1e21_V_per_m2": -7.21, "asymmetry": 0.63, "Vzz_axis": "along b"}, "Ir2": {"isomer_shift_mm_per_s": 0.44, "quadrupole_splitting_mm_per_s": 0.77, "Vzz_1e21_V_per_m2": 4.73, "asymmetry": 0.57, "Vzz_axis": "along b"}, "Ir3": {"isomer_shift_mm_per_s": 0.38, "quadrupole_splitting_mm_per_s": 0.72, "Vzz_1e21_V_per_m2": 4.3, "asymmetry": 0.74, "Vzz_axis": "along b"}}, "mean_isomer_shift_mm_per_s": 0.48}, "ground_state": {"method": "r²SCAN", "program": "dft", "energy_above_hull_meV_per_atom": 15, "magnetic_order": "none"}, "notes_on_the_results": {"notes": ["The parameters are for atoms at rest. Velocities are for the γ ray of 73 keV. The splitting has the sign of eQVzz, for the ground level's tabulated quadrupole moment Q of +751 mb (Stone, IAEA, INDC(NDS)-0833, 2021). A site's number counts its element's sites in the structure's order.", "By Löwdin's projections in the DFT code, Ir1's d orbitals hold 7.85 electrons, and dxy + dx²−y² − (dxz + dyz)/2 − dz² is +0.04, with z along the axis of Vzz; Ir2's d orbitals hold 7.89 electrons, and dxy + dx²−y² − (dxz + dyz)/2 − dz² is −0.01, with z along the axis of Vzz; Ir3's d orbitals hold 7.90 electrons, and dxy + dx²−y² − (dxz + dyz)/2 − dz² is −0.01, with z along the axis of Vzz. These counts move charge from anions to cations, so they compare only between sites with like neighbours, and to about 0.03 electron. A positive imbalance makes Vzz more positive, but uneven p orbitals, which aren't counted, often outweigh it.", "The isomer shift is against Ir metal, from the density at the nucleus by a straight line that is fitted to the measured shifts of 7 sites. So few sites make the known error itself unsure, and five of them are complex ions, which we calculated in salts of our own choice."]}, "run_times": {"this_property": ["r²SCAN single point with electric field gradients (6 atoms, 4,500 k-points): 1.9 min on 4 vCPUs (Intel Xeon).", "r²SCAN single point with electric field gradients on a coarser k-mesh as a check (6 atoms, 2,112 k-points): 76 s on 4 vCPUs (Intel Xeon).", "r²SCAN single point (6 atoms, 972 k-points): 15 s on 4 vCPUs (AMD EPYC).", "Together these used 13 vCPU-minutes."]}}